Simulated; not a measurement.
{"formula": "Mg2Ru5AlB2", "space_group": "P4/mbm", "property": "Bader charges", "method": {"name": "r²SCAN, with Bader's analysis of the density", "program": "our DFT code", "known_error": "In our tests on over 100 crystals, our DFT code's and VASP's mean charges of an element differed by 0.01 e in the median, and by about 0.3 e at most, in perchlorates, where our DFT code's match a calculation with all the electrons."}, "notes": ["Sites are numbered by element in the order of the structure's list, and are given only where an element's atoms differ by 0.05 e or more.", "A Bader charge is not an oxidation state: in a salt it's usually smaller, and in an alloy it also counts how the atoms share the space.", "Our own script averages the atoms' charges, and gives any maximum of the density on a bond between two like atoms of a non-metal or metalloid to those atoms.", "Electrons between the atoms, as in an electride, count as an atom's unless the density has a maximum there."], "caution": "The crystal's structure or ground state is in some doubt; see the notes after the results.", "values": {"mean_charges_e": {"Mg": 1.62, "Ru": -0.92, "Al": 1.87, "B": -0.26}, "charges_of_unlike_sites_e": {"Ru1": -0.57, "Ru2": -1.01}, "mean_basin_volumes_Å3": {"Mg": 5.2, "Ru": 19.2, "Al": 5.7, "B": 7.8}}, "structure": {"cell": {"a": 9.352, "c": 2.923}, "sites": [["Mg", "4g", 0.1762, 0.6762, 0], ["Ru", "2c", 0, 0.5, 0.5], ["Ru", "8j", 0.0685, 0.214, 0.5], ["Al", "2a", 0, 0, 0], ["B", "4g", 0.3742, 0.8742, 0]], "relaxed_in": "r²SCAN", "starting_structure": "a calculated one from the Alexandria database"}, "ground_state": {"method": "r²SCAN", "program": "our DFT code", "energy_above_hull_meV_per_atom": 89, "magnetic_order": "ferromagnetic"}, "notes_on_the_results": {"notes": ["The remaining notes are on the crystal's structure and ground state.", "DFT often gives a metal weak moments that the real one lacks, so this one's may not be real.", "The ground state leaves out spin–orbit coupling, which is strong on Ru, and can change or remove the moments, and with them the order and any gap."]}, "run_times": {"this_property": ["Our DFT code, r²SCAN single point with Bader charges (20 atoms, 360 k-points, spin-polarised): 77 s on 16 vCPUs (Intel Xeon)."]}}